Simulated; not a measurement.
{"formula": "LaPdPb", "space_group": "P-62m", "property": "Bader charges", "method": {"name": "r²SCAN, with Bader's analysis of the density", "program": "our DFT code", "known_error": "In our tests on over 100 crystals, our DFT code's and VASP's mean charges of an element differed by 0.01 e in the median, and by about 0.3 e at most, in perchlorates, where our DFT code's match a calculation with all the electrons."}, "notes": ["Sites are numbered by element in the order of the structure's list, and are given only where an element's atoms differ by 0.05 e or more.", "A Bader charge is not an oxidation state: in a salt it's usually smaller, and in an alloy it also counts how the atoms share the space.", "Our own script averages the atoms' charges, and gives any maximum of the density on a bond between two like atoms of a non-metal or metalloid to those atoms.", "Electrons between the atoms, as in an electride, count as an atom's unless the density has a maximum there.", "The values leave out spin–orbit coupling."], "structure": {"cell": {"a": 7.853, "c": 4.218}, "sites": [["La", "3f", 0.4111, 0, 0], ["Pd", "1a", 0, 0, 0], ["Pd", "2d", "1/3", "2/3", 0.5], ["Pb", "3g", 0.7465, 0, 0.5]], "relaxed_in": "r²SCAN", "starting_structure": "a calculated one from the Materials Project"}, "values": {"mean_charges_e": {"La": 1.45, "Pd": -1.04, "Pb": -0.42}, "charges_of_unlike_sites_e": {"Pd1": -0.77, "Pd2": -1.17}, "mean_basin_volumes_Å3": {"La": 22.9, "Pd": 24.2, "Pb": 28.0}}, "ground_state": {"method": "r²SCAN", "program": "our DFT code", "energy_above_hull_meV_per_atom": 0, "magnetic_order": "none"}, "run_times": {"this_property": ["Our DFT code, r²SCAN single point with Bader charges (9 atoms, 588 k-points): 46 s on 4 vCPUs (AMD EPYC)."]}}